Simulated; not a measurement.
{"formula": "NaPu(CO3)2", "space_group": "Pmc2_1", "property": "band gap", "method": {"name": "HSE06, without phonons or spin–orbit coupling", "program": "dft", "known_error": "We have no test on such magnets, and in our tests on four magnetic dioxides of actinides HSE06 missed the measured gap by 0.3 eV on average."}, "notes": ["The least direct gap is taken within one spin.", "Whether the gap is direct is judged in the zone of the magnetic cell, which is 4 times as large as the crystal's primitive cell and folds its bands.", "HSE06 with spin–orbit coupling isn't set up here for magnets.", "Spin–orbit coupling, which is left out, splits a partly filled f shell, and may change this gap markedly.", "The remaining notes are on the crystal's structure and ground state.", "A partly filled 5f shell has several states in r²SCAN, and a calculation can end in one that is up to 0.1 eV per atom above the lowest, with another gap and another ranking of the magnetic orders.", "r²SCAN puts the filled 5f levels of plutonium too high and the empty ones too low, so the real gap may be much wider than r²SCAN's, as it was by 1.5 to 2 eV in our tests of three dioxides.", "The ground state's band edges weren't searched for again with spin–orbit coupling, so its gap with that may be too wide. The ground state's two gaps alone don't show whether spin–orbit coupling has inverted the bands.", "r²SCAN can choose the wrong magnetic order, or give one to a crystal that really has none."], "caution": "The crystal's structure or ground state is in some doubt; see the notes after the results.", "values": {"band_gap_eV": 3.33, "gap_type": "between opposite spins", "least_direct_gap_eV": 3.56, "band_gap_with_spin_orbit_eV": null}, "structure": {"cell": {"a": 5.108, "b": 6.392, "c": 7.092}, "sites": [["Na", "2a", 0, 0.0263, 0], ["Pu", "2b", 0.5, 0.3616, 0.3041], ["C", "2a", 0, 0.4685, 0.9673], ["C", "2b", 0.5, 0.0833, 0.7155], ["O", "2a", 0, 0.354, 0.3823], ["O", "2b", 0.5, 0.2654, 0.6377], ["O", "4c", 0.2208, 0.3806, 0.0034], ["O", "4c", 0.2865, 0.0133, 0.2529]], "relaxed_in": "r²SCAN", "starting_structure": "a guess, made by putting other elements into another crystal's structure, and relaxing or resizing it with learned potentials"}, "ground_state": {"method": "r²SCAN", "program": "dft", "energy_above_hull_meV_per_atom": 0, "band_gap_eV": 0.7, "band_gap_with_spin_orbit_eV": 0.44, "magnetic_order": "ferrimagnetic"}, "notes_on_the_results": {"notes": ["The valence top is in the spin of the negative moments, and the conduction bottom in the other.", "The remaining notes are on the crystal's structure and ground state.", "The ground state's moments on plutonium are the spins alone, without the orbital moments that spin–orbit coupling brings. The real moments on plutonium, and their order, may be quite different, or they may vanish.", "Its opposed Pu moments are equal, as in an antiferromagnet, and it counts as ferrimagnetic only because the cell that was calculated lacks the symmetry that relates their sites in the structure that is given.", "In its magnetic order, a distortion shifts atoms by up to 0.03 Å, which is averaged out in the structure that is given."]}, "run_times": {"this_property": ["HSE06 single point with band energies, 2 runs (80 atoms, 9 k-points, bands at 2 k-points, spin-polarised): 58 to 69 min each on 32 vCPUs (Intel Xeon).", "PBEsol+U single point, with its SCF unconverged (80 atoms, 4 k-points, spin-polarised): 15 min on 4 vCPUs (Intel Xeon).", "PBEsol+U single point (80 atoms, 4 k-points, spin-polarised): 8.3 min on 16 vCPUs (Intel Xeon).", "PBEsol+U search for the lowest filling of the orbitals, with its SCF unconverged (80 atoms, 4 k-points, spin-polarised, light settings): 8.1 min on 4 vCPUs (Intel Xeon).", "Together these used 71 vCPU-hours."]}}